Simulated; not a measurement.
{"series": "Loss of Me from SnMe2Z2 as a radical, in the gas", "what_changes": "the ligand Z, which stays", "about": "These values are gathered from the members' own records, and the series may have further members that aren't given here. A pair of members is compared in the methods that have both. The methods disagree on it if two put it in opposite orders, each by more than any stated margin, and it's otherwise too close to tell if one is within that margin. Signs are counted likewise. A percentage is null where the mean size is within the margin. Agreement between methods doesn't show that they're right.", "quantities": [{"quantity": "the reaction's enthalpy at 298 K, in kJ/mol", "methods_and_checks": ["Single points, in Gaussian bases, on PBE0-D3(BJ) structures, with shared vibrational and spin–orbit terms. CCSD(T) is in a triple-zeta basis, with MP2's correction to quadruple zeta. A member may never have been made. The check that follows covers only the members that are marked as within it. On 36 measured main-group bond enthalpies (nearly all to H, halogens or alkyls, and none of them to Ga or In), ωB97M-V is off by a mean of 10 kJ/mol (3.1%), and passes the marks that were set beforehand."], "members": [{"member": "SnH2Me2 (Z = H)", "note": "It's within the check.", "ωB97M-V": 290.5, "PBE0-D3(BJ)": 282.3, "r²SCAN-D4": 264.2, "ωB97M(2)": 295.4, "CCSD(T)": 290.6}, {"member": "SnMe2F2 (Z = F)", "note": "It's within the check.", "ωB97M-V": 290.3, "PBE0-D3(BJ)": 280.5, "r²SCAN-D4": 260.0, "ωB97M(2)": 295.0, "CCSD(T)": 293.3}, {"member": "SnMe2Cl2 (Z = Cl)", "note": "It's within the check.", "ωB97M-V": 286.9, "PBE0-D3(BJ)": 276.2, "r²SCAN-D4": 256.1, "ωB97M(2)": 293.2, "CCSD(T)": 288.5}, {"member": "SnMe2(NH2)2 (Z = NH2, amido)", "note": "It's within the check.", "ωB97M-V": 280.0, "PBE0-D3(BJ)": 267.1, "r²SCAN-D4": 243.7, "ωB97M(2)": 285.2, "CCSD(T)": 281.0}, {"member": "SnMe2(NMe2)2 (Z = NMe2, dimethylamido)", "note": "It's within the check.", "ωB97M-V": 276.1, "PBE0-D3(BJ)": 258.6, "r²SCAN-D4": 229.0, "ωB97M(2)": 278.7, "CCSD(T)": 274.2}, {"member": "SnMe2(OH)2 (Z = OH, hydroxo)", "note": "It's within the check.", "ωB97M-V": 285.8, "PBE0-D3(BJ)": 275.1, "r²SCAN-D4": 253.7, "ωB97M(2)": 290.8, "CCSD(T)": 288.9}, {"member": "SnMe2(OMe)2 (Z = OMe, methoxo)", "note": "It's within the check.", "ωB97M-V": 286.8, "PBE0-D3(BJ)": 274.0, "r²SCAN-D4": 251.5, "ωB97M(2)": 290.9, "CCSD(T)": 289.0}], "agreement": {"margin": 4.0, "all methods": {"on_each_member's_sign": {"agree": 7, "disagree": 0}, "on_each_pair's_order": {"agree": 11, "disagree": 0, "too_close_to_tell": 10}}, "PBE0-D3(BJ) against ωB97M-V": {"on_each_member's_sign": {"agree": 7, "disagree": 0}, "on_each_pair's_order": {"agree": 12, "disagree": 0, "too_close_to_tell": 9}, "mean_difference": -11.8, "mean_absolute_difference_as_percent_of_the_mean_size": 4.1, "mean_absolute_difference_in_changes_between_members_as_percent_of_their_mean_size": 55.8}, "r²SCAN-D4 against ωB97M-V": {"on_each_member's_sign": {"agree": 7, "disagree": 0}, "on_each_pair's_order": {"agree": 12, "disagree": 0, "too_close_to_tell": 9}, "mean_difference": -34.0, "mean_absolute_difference_as_percent_of_the_mean_size": 11.9, "mean_absolute_difference_in_changes_between_members_as_percent_of_their_mean_size": 121.6}, "ωB97M(2) against ωB97M-V": {"on_each_member's_sign": {"agree": 7, "disagree": 0}, "on_each_pair's_order": {"agree": 12, "disagree": 0, "too_close_to_tell": 9}, "mean_difference": 4.69, "mean_absolute_difference_as_percent_of_the_mean_size": 1.6, "mean_absolute_difference_in_changes_between_members_as_percent_of_their_mean_size": 21.0}, "CCSD(T) against ωB97M-V": {"on_each_member's_sign": {"agree": 7, "disagree": 0}, "on_each_pair's_order": {"agree": 11, "disagree": 0, "too_close_to_tell": 10}, "mean_difference": 1.3, "mean_absolute_difference_as_percent_of_the_mean_size": 0.6, "mean_absolute_difference_in_changes_between_members_as_percent_of_their_mean_size": 33.9}}}, {"quantity": "the length of the bond that breaks, in Å", "methods_and_checks": ["Relaxed in PBE0-D3(BJ), in the DFT code. On 33 measured gas-phase bond lengths, PBE0-D3(BJ) is off by a mean of 0.009 Å (0.5%), and passes the marks that were set beforehand."], "members": [{"member": "SnH2Me2 (Z = H)", "PBE0-D3(BJ)": 2.144}, {"member": "SnMe2F2 (Z = F)", "PBE0-D3(BJ)": 2.116}, {"member": "SnMe2Cl2 (Z = Cl)", "PBE0-D3(BJ)": 2.122}, {"member": "SnMe2(NH2)2 (Z = NH2, amido)", "PBE0-D3(BJ)": 2.132}, {"member": "SnMe2(NMe2)2 (Z = NMe2, dimethylamido)", "PBE0-D3(BJ)": 2.133}, {"member": "SnMe2(OH)2 (Z = OH, hydroxo)", "PBE0-D3(BJ)": 2.125}, {"member": "SnMe2(OMe)2 (Z = OMe, methoxo)", "PBE0-D3(BJ)": 2.125}]}]}